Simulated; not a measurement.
{"formula": "CaNiPd2Ga4", "space_group": "R-3m", "property": "relaxed structure and formation energy", "method": {"name": "r²SCAN", "program": "dft", "known_error": "On alloys and other crystals with few anions or none in our tests, it missed measured formation enthalpies by 0.05 eV per atom and volumes by 1.5% on average. Its competing phases and elements may have used any of our builds. Put on one zero, their energies agreed within 0.13 meV per atom in nine of ten, but about one magnetic run in fifty ended in another state."}, "notes": ["A learned potential took the relaxation's first steps, and DFT finished it. No distortion of lower symmetry was looked for, except any that an order of spins or orbitals brings, so the crystal may be unstable against one.", "The hull is built from a list of measured and predicted phases of these elements, in the same method. Most of those were relaxed by a learned potential and then loosely by DFT, which in a few left the potential's cell as it was.", "In our tests the cohesive energies of 22 transition metals missed by 0.4 eV per atom on average, and a compound carries its elements' errors in proportion.", "The states at the Fermi level are averaged over about 0.1 eV.", "A label such as Ga1 counts that element's sites, in the structure's order.", "Our list of phases has no other structure of this formula, so none was compared."], "structure": {"cell": {"a": 4.189, "c": 26.84}, "sites": [["Ca", "3a", 0, 0, 0], ["Ni", "3b", 0, 0, 0.5], ["Pd", "6c", 0, 0, 0.2348], ["Ga", "6c", 0, 0, 0.1366], ["Ga", "6c", 0, 0, 0.4055]], "relaxed_in": "r²SCAN", "before_relaxation": {"source": "a calculated one from the Alexandria database", "space_group": "R-3m", "cell": {"a": 4.244, "c": 26.863}, "sites": [["Ca", "3a", 0, 0, 0], ["Ni", "3b", 0, 0, 0.5], ["Pd", "6c", 0, 0, 0.2357], ["Ga", "6c", 0, 0, 0.1362], ["Ga", "6c", 0, 0, 0.4038]]}}, "values": {"formation_energy_eV_per_atom": -0.545, "energy_above_hull_meV_per_atom": 99, "cohesive_energy_eV_per_atom": 3.83, "band_gap_eV": 0.0, "states_at_fermi_level_per_eV_per_atom": 0.33, "unenhanced_sommerfeld_coefficient_mJ_per_K2_per_mol_of_atoms": 0.78, "density_g_per_cm3": 7.21, "volume_Å3_per_atom": 16.99, "magnetic_order": "none", "dimensions_of_bonding": 3, "is_polar": false, "nearest_neighbours_Å": {"Pd–Ga": 2.52, "Ni–Ga": 2.54, "Ca–Ga": 3.1}, "neighbours": {"Ca": "6 Ga at 3.10 Å and 6 Pd at 3.58 Å", "Ni": "8 Ga (2 at 2.54 and 6 at 2.55 Å) [cube]", "Pd": "7 Ga (3 at 2.52 and 4 at 2.63 Å), 3 Ni at 3.03 Å and 3 Ca at 3.58 Å", "Ga1": "3 Ni at 2.55 Å, 4 Pd at 2.63 Å and 6 Ga (3 at 2.91 and 3 at 2.97 Å)", "Ga2": "3 Pd at 2.52 Å, 1 Ni at 2.54 Å, 3 Ga at 2.97 Å and 3 Ca at 3.10 Å"}, "lowest_mixture_of_other_formulas": [{"formula": "CaPd3Ga2", "space_group": "Imma", "share_of_atoms": 0.375, "formation_energy_eV_per_atom": -0.818, "structure_is_from": "our own calculations"}, {"formula": "Ni2Ga3", "space_group": "P-3m1", "share_of_atoms": 0.312, "formation_energy_eV_per_atom": -0.426, "structure_is_from": "the Materials Project"}, {"formula": "CaPdGa3", "space_group": "Cmcm", "share_of_atoms": 0.312, "formation_energy_eV_per_atom": -0.653, "structure_is_by_analogy": true}], "energy_above_that_mixture_meV_per_atom": 99}, "notes_on_the_results": {"notes": ["The formation energy is relative to fcc Ca, ferromagnetic fcc Ni, fcc Pd (ferromagnetic in r²SCAN, unlike the real metal; the moments lower that metal by about 10 meV per Pd atom) and α-Ga.", "No lower state came from starting with parallel or opposed spins."]}, "run_times": {"relaxation_and_ground_state": ["The learned potential PET-OMat, first guess at the structure, which DFT may not use (8 atoms): 9 s on 4 vCPUs (AMD EPYC).", "r²SCAN single point, 7 runs (8 atoms): from 9 s (100 k-points, spin-polarised) to 23 s (722 k-points) on 4 vCPUs (Intel Xeon), summing to 2.0 min.", "r²SCAN single point, 3 runs (16 atoms, spin-polarised, light settings): from 12 s (169 k-points) to 19 s (196 k-points) on 16 vCPUs (AMD EPYC), summing to 50 s.", "r²SCAN relaxation, 2 runs (8 atoms): 8 s (338 k-points, 5 steps) and 11 s (722 k-points, 4 steps) on 16 vCPUs (AMD EPYC).", "r²SCAN single point with band energies (8 atoms, 392 k-points, bands at 208 k-points): 20 s on 16 vCPUs (AMD EPYC).", "Together these used 32 vCPU-minutes."]}}